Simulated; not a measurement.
{"formula": "Hf2Zr4In3C3", "space_group": "C2/c", "property": "electric field gradients and quadrupole couplings", "method": {"name": "r²SCAN", "program": "dft", "known_error": "In our tests on 74 crystals, 83 quadrupole couplings of various elements lay typically 10% from the measured ones, and within 25% four times in five, though small ones can be far off."}, "notes": ["The gradients are for atoms at rest. Vzz is the tensor's principal value of largest size. A coupling is the size of eQVzz/h, for the isotope's tabulated quadrupole moment Q (Stone, IAEA, INDC(NDS)-0833, 2021). A site's number counts its element's sites in the structure's order.", "Spin–orbit coupling is left out, which can move the gradients at and beside Hf and In. In our tests it moved some heavy elements' by next to nothing, and Bi's in Bi₂Se₃ by over half."], "structure": {"cell": {"a": 10.04, "b": 5.796, "c": 15.322, "beta": 102.61}, "sites": [["Hf", "8f", 0.0572, 0.084, 0.9194], ["Zr", "8f", 0.1111, 0.4181, 0.0832], ["Zr", "8f", 0.2216, 0.416, 0.4168], ["In", "4e", 0, 0.5895, 0.25], ["In", "8f", 0.1634, 0.08, 0.2497], ["C", "4c", 0.25, 0.25, 0], ["C", "8f", 0.0822, 0.2467, 0.5]], "relaxed_in": "r²SCAN", "starting_structure": "a calculated one from the Open Quantum Materials Database"}, "values": {"sites": {"Hf": {"Vzz_1e21_V_per_m2": 11.4, "asymmetry": 0.02, "isotope": "177Hf", "quadrupole_coupling_size_MHz": 932, "highest_NQR_line_MHz": 200}, "Zr1": {"Vzz_1e21_V_per_m2": 4.72, "asymmetry": 0.02, "isotope": "91Zr", "quadrupole_coupling_size_MHz": 20.1, "highest_NQR_line_MHz": 6.03}, "Zr2": {"Vzz_1e21_V_per_m2": 4.72, "asymmetry": 0.02, "isotope": "91Zr", "quadrupole_coupling_size_MHz": 20.1, "highest_NQR_line_MHz": 6.03}, "In1": {"Vzz_1e21_V_per_m2": -26.6, "asymmetry": 0.05, "Vzz_axis": "at 37° to its shortest bond (to Hf)", "isotope": "115In", "quadrupole_coupling_size_MHz": 497, "highest_NQR_line_MHz": 82.8}, "In2": {"Vzz_1e21_V_per_m2": -26.6, "asymmetry": 0.05, "Vzz_axis": "at 37° to its shortest bond (to Hf)", "isotope": "115In", "quadrupole_coupling_size_MHz": 496, "highest_NQR_line_MHz": 82.7}, "C1": {"Vzz_1e21_V_per_m2": 0.23, "asymmetry": 0.75}, "C2": {"Vzz_1e21_V_per_m2": 0.22, "asymmetry": 0.32}}}, "ground_state": {"method": "r²SCAN", "program": "dft", "energy_above_hull_meV_per_atom": 0, "magnetic_order": "none"}, "notes_on_the_results": {"notes": ["By Löwdin's projections, In1's p orbital along the axis of Vzz holds 1.07 electrons, and the two across it 0.63 each on average; In2's p orbital along the axis of Vzz holds 1.07 electrons, and the two across it 0.63 each on average. These counts move charge from anions to cations, so they compare only between sites with like neighbours, and to about 0.03 electron. In our tests such counts followed large changes of a gradient, but not always those of about 10%.", "At Hf, Zr1, Zr2, C1 and C2, a coarser mesh of k-points may change the gradient by up to a quarter, or by 0.04 × 10²¹ V/m² where it is small."]}, "run_times": {"this_property": ["r²SCAN single point with electric field gradients, 2 runs (24 atoms): 26 s (225 k-points) and 50 s (484 k-points) on 16 vCPUs (AMD EPYC).", "r²SCAN single point (24 atoms, 225 k-points): 36 s on 16 vCPUs (AMD EPYC).", "Together these used 30 vCPU-minutes."]}}